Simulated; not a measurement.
{"formula": "Ba3Pd2P3", "space_group": "Cmcm", "property": "electric field gradients and quadrupole couplings", "method": {"name": "r²SCAN+rVV10", "program": "dft", "known_error": "In our tests on 74 crystals, 83 quadrupole couplings of various elements lay typically 10% from the measured ones, and within 25% four times in five, though small ones can be far off."}, "notes": ["The gradients are for atoms at rest. Vzz is the tensor's principal value of largest size. A coupling is the size of eQVzz/h, for the isotope's tabulated quadrupole moment Q (Stone, IAEA, INDC(NDS)-0833, 2021). A site's number counts its element's sites in the structure's order."], "caution": "Some of these results are doubtful; see the notes after them.", "structure": {"cell": {"a": 4.298, "b": 11.578, "c": 16.11}, "sites": [["Ba", "4c", 0, 0.0418, 0.25], ["Ba", "8f", 0, 0.343, 0.0949], ["Pd", "8f", 0, 0.3704, 0.6182], ["P", "4c", 0, 0.747, 0.25], ["P", "8f", 0, 0.0663, 0.0511]], "relaxed_in": "r²SCAN+rVV10", "starting_structure": "a calculated one from the Alexandria database"}, "values": {"sites": {"Ba1": {"Vzz_1e21_V_per_m2": 10.3, "asymmetry": 0.71, "Vzz_axis": "along a", "isotope": "137Ba", "quadrupole_coupling_size_MHz": 58.9, "highest_NQR_line_MHz": 31.8}, "Ba2": {"Vzz_1e21_V_per_m2": -9.93, "asymmetry": 0.15, "Vzz_axis": "at 47° to its shortest bond (to P)", "isotope": "137Ba", "quadrupole_coupling_size_MHz": 56.6, "highest_NQR_line_MHz": 28.4}, "Pd": {"Vzz_1e21_V_per_m2": null}, "P1": {"Vzz_1e21_V_per_m2": -2.55, "asymmetry": 0.72}, "P2": {"Vzz_1e21_V_per_m2": -8.08, "asymmetry": 0.8}}}, "ground_state": {"method": "r²SCAN+rVV10", "program": "dft", "energy_above_hull_meV_per_atom": 65, "magnetic_order": "none"}, "notes_on_the_results": {"notes": ["In 10²¹ V/m², Vzz comes out as +16.2 (asymmetry 0.46) at Pd. That isn't given as a value, since it's what is left of large parts that cancel, on which our codes have disagreed.", "At P1 and P2, a coarser mesh of k-points may change the gradient by up to a quarter, or by 0.04 × 10²¹ V/m² where it is small.", "Where the asymmetry is near 1, Vzz's sign and axis say little."]}, "run_times": {"this_property": ["r²SCAN+rVV10 single point with electric field gradients, 2 runs (16 atoms): 12 s (288 k-points) and 33 s (480 k-points) on 16 vCPUs."]}}